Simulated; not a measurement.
{"formula": "Rb2HfCl4F2", "space_group": "C2/m", "property": "band gap", "method": {"name": "HSE06, without phonons or spin–orbit coupling, but for the values that name the coupling", "program": "dft"}, "notes": ["The change that spin–orbit coupling makes to the gap is from HSE06 made self-consistent with it.", "Coordinates of k are in the reciprocal axes of the conventional cell."], "values": {"band_gap_eV": 5.69, "gap_type": "indirect, but nearly direct", "valence_top_at": "zone-boundary point k = (0, 0, 0.5)", "conduction_bottom_at": "Γ", "least_direct_gap_eV": 5.71, "least_direct_gap_at": "Γ", "band_gap_with_spin_orbit_eV": 5.68, "least_direct_gap_with_spin_orbit_eV": 5.71}, "structure": {"cell": {"a": 11.284, "b": 7.103, "c": 5.592, "beta": 101.02}, "sites": [["Rb", "4i", 0.332, 0, 0.6746], ["Hf", "2a", 0, 0, 0], ["Cl", "8j", 0.0988, 0.2487, 0.7994], ["F", "4i", 0.1395, 0, 0.2727]], "relaxed_in": "r²SCAN+rVV10", "starting_structure": "a calculated one from the Alexandria database"}, "ground_state": {"method": "r²SCAN+rVV10", "program": "dft", "energy_above_hull_meV_per_atom": 22, "band_gap_eV": 4.72, "band_gap_with_spin_orbit_eV": 4.7, "magnetic_order": "none"}, "notes_on_the_results": {"on_the_method": {"known_error": "In our tests on ten ionic halides to which it gave 4 to 6 eV, HSE06 was 1.1 to 2.6 eV narrower than the measured band gap."}}, "run_times": {"this_property": ["HSE06 single point with band energies, 2 runs (9 atoms): 12 s (3×3×3 k-mesh, bands at 1 k-point) and 17 s (36 k-points, bands at 4 k-points) on 16 vCPUs.", "HSE06+SOC single point with band energies (9 atoms, 3×3×3 k-mesh, bands at 1 k-point): 2.1 min on 16 vCPUs (Intel Xeon).", "Together these used 41 vCPU-minutes."]}}